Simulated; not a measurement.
{"formula": "Cs2TlTaO4", "space_group": "Imm2", "property": "phonon spectrum", "method": {"name": "harmonic phonons by finite displacements in r²SCAN", "program": "Our DFT code for the forces and phonopy 4.13 for the interpolation, with our own scripts for the force constants and sums", "known_error": "In our tests of r²SCAN, 11 of 136 crystals with a measured structure had an imaginary mode, and in 7 crystals whose lowest mode was at 20i to 73i cm⁻¹, VASP's lay within 9 cm⁻¹ of it."}, "notes": ["The force constants are from frozen waves at 5 distinct wavevectors, on a superlattice that is at least 12 Å across.", "The LO–TO splitting is from Born charges and ε∞ found by perturbation theory in our DFT code with r²SCAN.", "The zone's boundary is listed only where a wave doubles the cell.", "The dispersion's lines are in the reciprocal axes of the conventional cell, and run from Γ up to the wave that doubles the primitive cell. A point with * is interpolated, which is least sure for the lowest branches, and can make a real mode imaginary. At ζ = 0 the longitudinal modes have their shift for that direction. A mode with * that lies below the lowest calculated one may be the interpolation's own error.", "A negative frequency is an imaginary one.", "Wavevectors q are in the reciprocal axes of the conventional cell. After ≡ comes the shortest equivalent one.", "The vibrations are calculated without spin–orbit coupling, which can shift them with such heavy atoms.", "The remaining notes are on the crystal's structure and ground state.", "In a wide-gap oxide of Ti, V, Nb, Ta, Mo or W, the gap in r²SCAN is typically 0 to 15% below the measured edge of absorption, by our tests.", "With spin–orbit coupling a gap in r²SCAN is usually too narrow, so it needn't be nearer the real one than the gap without."], "caution": "Some of these results are doubtful; see the notes after them.", "values": {"has_imaginary_modes": true, "most_imaginary_frequency_cm-1": -41, "most_imaginary_at": "q = (1/2, 0, 1/2)", "highest_frequency_cm-1": 856, "optical_frequencies_at_gamma_cm-1": [-27, 49, 61, 61, 62, 85, 87, 89, 89, 104, 107, 123, 266, 276, 285, 285, 289, 678, 705, 712, 853], "frequencies_at_zone_boundary_cm-1": {"q = (1/2, 0, 1/2)": [-41, 28, 40, 47, 55, 58, 66, 66, 69, 83, 100, 110, 112, 121, 142, 262, 275, 283, 307, 314, 697, 714, 739, 854], "q = (0, 0, 1) ≡ (0, 1, 0)": [-34, 25, 48, 50, 53, 57, 62, 66, 69, 82, 98, 103, 121, 130, 137, 269, 275, 286, 291, 318, 676, 727, 744, 853], "q = (1/2, 1/2, 0)": [10, 35, 38, 45, 60, 64, 66, 70, 77, 82, 111, 112, 116, 129, 150, 260, 277, 278, 290, 299, 702, 704, 767, 853], "q = (0, 1/2, 1/2)": [19, 28, 35, 47, 53, 55, 62, 72, 84, 89, 92, 104, 116, 120, 138, 264, 275, 280, 284, 311, 677, 713, 764, 856]}, "dispersion_cm-1": {"(ζ, 0, 0)": {"ζ = 0": [-27, 0, 0, 0, 49, 61, 61, 64, 85, 87, 89, 96, 107, 123, 134, 272, 276, 285, 285, 289, 705, 712, 767, 853], "ζ = 1/4*": [-36, 24, 25, 40, 46, 59, 65, 66, 82, 83, 97, 104, 112, 128, 136, 269, 279, 283, 289, 289, 701, 713, 763, 853], "ζ = 1/2*": [-43, 33, 40, 47, 53, 64, 66, 68, 76, 76, 107, 111, 121, 123, 149, 263, 280, 281, 294, 300, 693, 718, 754, 853], "ζ = 3/4*": [-40, 25, 45, 54, 57, 60, 64, 64, 71, 79, 102, 110, 124, 133, 135, 267, 277, 285, 290, 313, 683, 724, 747, 853], "ζ = 1": [-34, 25, 48, 50, 53, 57, 62, 66, 69, 82, 98, 103, 121, 130, 137, 269, 275, 286, 291, 318, 676, 727, 744, 853]}, "(0, ζ, 0)": {"ζ = 0": [0, 0, 0, 44, 59, 61, 61, 62, 87, 89, 89, 95, 104, 117, 123, 266, 276, 285, 289, 299, 678, 705, 781, 853], "ζ = 1/4*": [5, 12, 19, 45, 58, 59, 65, 65, 86, 87, 93, 100, 107, 116, 130, 266, 277, 284, 286, 300, 678, 707, 781, 853], "ζ = 1/2*": [16, 27, 27, 51, 54, 55, 66, 67, 82, 91, 96, 99, 115, 117, 142, 267, 274, 281, 289, 303, 677, 714, 774, 853], "ζ = 3/4*": [7, 26, 42, 49, 51, 60, 63, 67, 76, 86, 96, 101, 119, 125, 140, 268, 277, 280, 291, 313, 676, 721, 757, 853], "ζ = 1": [-34, 25, 48, 50, 53, 57, 62, 66, 69, 82, 98, 103, 121, 130, 137, 269, 275, 286, 291, 318, 676, 727, 744, 853]}, "(0, 0, ζ)": {"ζ = 0": [-27, 0, 0, 0, 49, 61, 62, 62, 85, 89, 89, 91, 104, 107, 143, 266, 285, 285, 286, 292, 678, 712, 776, 853], "ζ = 1/4*": [-35, 18, 28, 28, 45, 61, 62, 62, 80, 90, 91, 96, 107, 112, 138, 264, 284, 284, 288, 297, 678, 712, 769, 855], "ζ = 1/2*": [-38, 27, 32, 43, 54, 60, 60, 67, 73, 89, 95, 110, 110, 122, 126, 263, 281, 284, 292, 306, 677, 716, 754, 856], "ζ = 3/4*": [-35, 22, 42, 47, 56, 58, 62, 69, 71, 84, 97, 106, 120, 124, 132, 266, 277, 287, 289, 315, 676, 723, 745, 855], "ζ = 1": [-34, 25, 48, 50, 53, 57, 62, 66, 69, 82, 98, 103, 121, 130, 137, 269, 275, 286, 291, 318, 676, 727, 744, 853]}}, "density_of_states": {"bin_width_cm-1": 50, "percent_of_modes": [13, 27, 19, 0, 0, 17, 4, 0, 0, 0, 0, 0, 0, 4, 5, 3, 0, 4], "percent_imaginary": 2.7}, "mean_frequency_cm-1": null, "zero_point_energy_meV_per_atom": null, "vibrational_entropy_J_per_K_mol_atoms": null, "isochoric_heat_capacity_J_per_K_mol_atoms": null}, "structure": {"cell": {"a": 6.358, "b": 8.885, "c": 6.946}, "sites": [["Cs", "4d", 0, 0.2492, 0], ["Tl", "2a", 0, 0, 0.4584], ["Ta", "2b", 0, 0.5, 0.555], ["O", "4c", 0.2605, 0, 0.2103], ["O", "4d", 0, 0.3274, 0.4078]], "relaxed_in": "r²SCAN", "starting_structure": "a calculated one from the Open Quantum Materials Database"}, "ground_state": {"method": "r²SCAN", "program": "our DFT code", "energy_above_hull_meV_per_atom": 5, "magnetic_order": "none"}, "repeats": [{"of": "harmonic phonons", "report": ["Where the record gives no value, any figure that this repeat has for it isn't a value either.", "VASP repeated the harmonic phonons with r²SCAN, on our DFT code's structure, at all its wavevectors. The Born charges and ε∞ are our DFT code's.", "Stability of the harmonic phonons in r²SCAN: there are imaginary modes at 3 of the 5 wavevectors that were calculated. The lowest mode is 42i cm⁻¹ at q = (1/2, 0, 1/2). It has 28% of its kinetic energy on O, 28% on Ta, 28% on Tl and 16% on Cs. O moves furthest. So the crystal would distort at 0 K, unless zero-point motion prevents it. Heat can make such a structure stable, which harmonic phonons can't show. Here q is in the reciprocal axes of the conventional cell. After ≡ comes the shortest equivalent wavevector.", "At Γ the optical modes are at 30i, 48, 60, 60, 61, 85, 85, 87, 88, 103, 105, 124, 264, 274, 283, 283, 287, 690, 716, 724 and 863 cm⁻¹. That is without the field of a longitudinal wave, which raises no mode above the highest. The whole spectrum's top is 865 cm⁻¹.", "On the zone's boundary, where a wave doubles the cell, the lowest mode at each point is 42i cm⁻¹ at q = (1/2, 0, 1/2), 35i cm⁻¹ at q = (0, 0, 1) ≡ (0, 1, 0), 10 cm⁻¹ at q = (1/2, 1/2, 0) and 18 cm⁻¹ at q = (0, 1/2, 1/2).", "The following don't count as values, since they need every mode to be real. With every imaginary mode, which is 2.7% of all, taken as a real one of the same size, the sums over the zone give a mean frequency of 233 cm⁻¹, a zero-point energy of 43.3 meV per atom, and at 298 K an entropy of 38.5 and a heat capacity of 21.3 J/(K·mol of atoms). The lowest gap in the spectrum runs from 148 to 258 cm⁻¹.", "For this check both codes moved the atoms by about 0.025 Å, and not the first run's 0.003, so our test by energy that the electrons kept their state is looser. VASP's energy at rest isn't tested, since the codes' energies can't be compared.", "VASP repeated the forces on our DFT code's structure. VASP finds a mode of 42i cm⁻¹ at q = (1/2, 0, 1/2), so it gives no value that needs every mode to be real."], "run_times": {"this_calculation": ["Our DFT code, r²SCAN single point, 65 runs: from 8 s (8 atoms, 4×4×4 k-mesh) to 59 s (16 atoms, 32 k-points) on 4 vCPUs, summing to 33 min.", "phonopy, phonon spectrum and thermal properties from given force constants (8 atoms): 2 s on 4 vCPUs (AMD EPYC)."]}}], "notes_on_the_results": {"notes": ["There are imaginary modes at 3 of the 5 wavevectors that were calculated. The lowest calculated mode is 41i cm⁻¹ at q = (1/2, 0, 1/2). It has 31% of its kinetic energy on Tl, 28% on Ta, 25% on O and 16% on Cs. O moves furthest. So the crystal would distort at 0 K, unless zero-point motion prevents it. Heat can make such a structure stable, which harmonic phonons can't show.", "The optical frequencies at Γ are without the shift of the longitudinal modes, which takes none above the highest.", "The sums over the modes don't count as values, since they need every mode to be real. With every imaginary mode, which is 2.7% of all, taken as a real one of the same size, the sums over the zone give a mean frequency of 232 cm⁻¹, a zero-point energy of 43.1 meV per atom, and at 298 K an entropy of 38.4 and a heat capacity of 21.4 J/(K·mol of atoms). The lowest gap in the spectrum runs from 150 to 260 cm⁻¹."]}, "run_times": {"this_property": ["Our DFT code, r²SCAN single point, 66 runs: from 15 s (8 atoms, 4×4×4 k-mesh) to 47 s (16 atoms, 32 k-points) on 4 vCPUs (Intel Xeon), summing to 32 min.", "Our DFT code, r²SCAN DFPT permittivity and Born charges with their ground state (8 atoms, 48 k-points, further k-points of its own for the field's response): 24 s on 4 vCPUs (Intel Xeon).", "phonopy, phonon spectrum and thermal properties from given force constants (8 atoms): 4 s on 4 vCPUs (Intel Xeon).", "phonopy, phonon density of states from given force constants (8 atoms): 2 s on 4 vCPUs (AMD EPYC).", "phonopy, phonon dispersion from given force constants (8 atoms): 3 s on 4 vCPUs (Intel Xeon).", "Together these used 2.2 vCPU-hours."]}}